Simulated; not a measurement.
{"material": "amorphous Zr₁O₁.₇₁N₀.₁₉ on GaAs", "family": "amorphous insulators on silicon, germanium and other cubic channels", "design": {"channel": "GaAs", "host": "Zr", "guest": null, "share": 0.5, "nitrogen": 0.1}, "what": "one periodic stack of amorphous Zr₁O₁.₇₁N₀.₁₉ and GaAs(001), with two interfaces", "formula": "Ga48Zr44As40N10O85", "method": "A stack is periodic, with two abrupt interfaces on GaAs(001), and has no native oxide, interlayer, hydrogen or fixed charge. Both of the channel's faces end in Ga. The insulator has just enough extra anions to take the electrons of the faces' cut bonds. The insulator was melted and quenched between the faces by the learned potential PET-MAD, with every mass set to 25 u, under restraints that keep the channel whole, its back bonds free of anions, the anions apart and the film unpolarised. Then r²SCAN relaxed it for up to about eight steps at one k-point, with the channel's inner planes held, and lined up the two sides by the potentials at their atoms. The insulator's edges are medians over 6 cells of the glass alone, which PET-MAD quenched and r²SCAN relaxed. They are from PBE0 with 1/ε∞ of exact exchange, in one snapshot of PET-MAD's zero-point and 300 K vibrations. The channel's edges are HSE06's at r²SCAN's lattice, with the valence edge raised as spin–orbit coupling raises r²SCAN's. The code is our DFT code, but for the channel's lattice and spin–orbit shift and the glass's ε∞, which are VASP's.", "check_against_measurements": {"summary": "This method failed its check, against internal photoemission from one group on 12 channels and photoemission from seven groups on silicon. Between channels, a change in the insulator's conduction edge over the channel's valence edge was 0.68 eV off (root mean square), where 0.5 was allowed and predicting no change gives 0.70. A change of insulator was 0.69 eV off for electrons, against 0.64, and 0.87 for holes, against 0.92. Without silica, both were about twice as far off as predicting no change. Against internal photoemission, the conduction edges of insulators other than silica lay 0.5 eV too low on silicon, on average, and 0.5 eV too high on germanium. Barriers for holes were 0.7 eV too high on average, and Al₂O₃'s and HfO₂'s on silicon 0.9 to 2.3 eV too high. Nine of the alloy channels weren't compared, SiGe among them. The channel's gap, which the barrier for electrons subtracts, is unchecked, as are the density, the permittivity and the bonds.", "properties": {}}, "caveats": ["The potential feels no long-range field, and it sets where the ions near the interface end up, and so the interface's dipole. Melting eight pairs again in r²SCAN moved their mean barriers by up to 0.7 eV, and the standard errors leave that out.", "A stack has a gap if r²SCAN gives it over 0.3 eV at its one k-point. The others are averaged in, and the mean is unsound if they are the majority.", "By our own rule, a cell is partly crystallised if its cations' strongest Bragg peak is over half a perfect crystal's. Glassy ones have 0.15 to 0.4 of it, and some lie between.", "The hybrid's gaps of these glasses can miss those of real films by about 2 eV either way. Silica's is 9.9 eV against a measured 8.9 (Afanas'ev and Stesmans, 2000)."], "this_stack": {"electron_barrier_ev": 1.158, "hole_barrier_ev": 2.348, "r2scan_gap_at_one_k_point_ev": 1.674}, "mean_of_all_stacks": {"electron_barrier_ev": 1.154, "hole_barrier_ev": 2.352, "percent_with_a_gap": 100.0}, "partly_crystallised": false, "strongest_bragg_peak_of_the_cations": 0.224, "mean_atom_of_the_channel_faces": {"bonds_to_insulator_anions": 2.0, "bonds_to_insulator_cations": 0.0, "bonds_along_the_face": 0.0, "share_with_under_four_bonds": 0.062}, "largest_force_left_ev_angstrom": 0.477, "quench_ps": 13.8, "structure_from_learned_potential": {"lattice_angstrom": [[11.336, 0.0, 0.0], [0.0, 11.336, 0.0], [0.0, 0.0, 31.144]], "sites_fractional": [["Ga", 0.0028, 0.0315, 0.4524], ["Ga", 0.2043, 0.2208, 0.4434], ["Ga", 0.9749, 0.535, 0.4659], ["Ga", 0.2192, 0.7105, 0.4662], ["Ga", 0.5342, 0.0317, 0.4597], ["Ga", 0.7439, 0.2448, 0.4456], ["Ga", 0.5232, 0.5135, 0.4561], ["Ga", 0.7279, 0.7331, 0.4536], ["As", 0.1064, 0.39, 0.4144], ["As", 0.3751, 0.121, 0.4134], ["As", 0.1218, 0.8685, 0.4176], ["As", 0.3695, 0.622, 0.4156], ["As", 0.6256, 0.3827, 0.4054], ["As", 0.8724, 0.1252, 0.402], ["As", 0.6203, 0.8795, 0.4115], ["As", 0.8682, 0.6285, 0.408], ["Ga", 0.0014, 0.2562, 0.3632], ["Ga", 0.2471, 0.9914, 0.3674], ["Ga", 0.0034, 0.7543, 0.3656], ["Ga", 0.2483, 0.4977, 0.3667], ["Ga", 0.4976, 0.2501, 0.3647], ["Ga", 0.7473, 0.9948, 0.3621], ["Ga", 0.4922, 0.7482, 0.3664], ["Ga", 0.7514, 0.5, 0.3617], ["As", 0.125, 0.125, 0.3185], ["As", 0.375, 0.375, 0.3185], ["As", 0.125, 0.625, 0.3185], ["As", 0.375, 0.875, 0.3185], ["As", 0.625, 0.125, 0.3185], ["As", 0.875, 0.375, 0.3185], ["As", 0.625, 0.625, 0.3185], ["As", 0.875, 0.875, 0.3185], ["Ga", 0.0, 0.0, 0.273], ["Ga", 0.25, 0.25, 0.273], ["Ga", 0.0, 0.5, 0.273], ["Ga", 0.25, 0.75, 0.273], ["Ga", 0.5, 0.0, 0.273], ["Ga", 0.75, 0.25, 0.273], ["Ga", 0.5, 0.5, 0.273], ["Ga", 0.75, 0.75, 0.273], ["As", 0.125, 0.375, 0.2275], ["As", 0.375, 0.125, 0.2275], ["As", 0.125, 0.875, 0.2275], ["As", 0.375, 0.625, 0.2275], ["As", 0.625, 0.375, 0.2275], ["As", 0.875, 0.125, 0.2275], ["As", 0.625, 0.875, 0.2275], ["As", 0.875, 0.625, 0.2275], ["Ga", 0.0, 0.25, 0.182], ["Ga", 0.25, 0.0, 0.182], ["Ga", 0.0, 0.75, 0.182], ["Ga", 0.25, 0.5, 0.182], ["Ga", 0.5, 0.25, 0.182], ["Ga", 0.75, 0.0, 0.182], ["Ga", 0.5, 0.75, 0.182], ["Ga", 0.75, 0.5, 0.182], ["As", 0.125, 0.125, 0.1365], ["As", 0.375, 0.375, 0.1365], ["As", 0.125, 0.625, 0.1365], ["As", 0.375, 0.875, 0.1365], ["As", 0.625, 0.125, 0.1365], ["As", 0.875, 0.375, 0.1365], ["As", 0.625, 0.625, 0.1365], ["As", 0.875, 0.875, 0.1365], ["Ga", 0.9964, 0.0025, 0.0883], ["Ga", 0.2519, 0.2494, 0.0912], ["Ga", 0.9996, 0.5037, 0.0907], ["Ga", 0.2526, 0.7455, 0.0899], ["Ga", 0.504, 0.0016, 0.0912], ["Ga", 0.7433, 0.2546, 0.0908], ["Ga", 0.5003, 0.5007, 0.0865], ["Ga", 0.7542, 0.7505, 0.0885], ["As", 0.1145, 0.3651, 0.0465], ["As", 0.391, 0.14, 0.0468], ["As", 0.1358, 0.8783, 0.0451], ["As", 0.3625, 0.6148, 0.0377], ["As", 0.6363, 0.3816, 0.0392], ["As", 0.8577, 0.1315, 0.0436], ["As", 0.6267, 0.8814, 0.0432], ["As", 0.8941, 0.6384, 0.0423], ["Ga", 0.9671, 0.27, 0.9979], ["Ga", 0.2798, 0.9981, 0.0063], ["Ga", 0.0452, 0.7428, 0.9924], ["Ga", 0.203, 0.4869, 0.9921], ["Ga", 0.5132, 0.2519, 0.9921], ["Ga", 0.7142, 0.0343, 0.9935], ["Ga", 0.4793, 0.7723, 0.0032], ["Ga", 0.7979, 0.4907, 0.9977], ["Zr", 0.3233, 0.6861, 0.5729], ["N", 0.6275, 0.1599, 0.4805], ["O", 0.6026, 0.1332, 0.9651], ["O", 0.6388, 0.6132, 0.4821], ["O", 0.0686, 0.1947, 0.6997], ["O", 0.9141, 0.4042, 0.9666], ["N", 0.0292, 0.6086, 0.7846], ["O", 0.536, 0.7518, 0.9471], ["Zr", 0.1991, 0.9435, 0.6016], ["O", 0.5409, 0.2714, 0.8377], ["Zr", 0.008, 0.9891, 0.8035], ["O", 0.3843, 0.8957, 0.9778], ["O", 0.5861, 0.0488, 0.5976], ["O", 0.648, 0.4404, 0.8921], ["O", 0.8406, 0.3643, 0.6199], ["Zr", 0.1664, 0.1932, 0.9219], ["O", 0.2593, 0.4172, 0.7446], ["O", 0.289, 0.8093, 0.8935], ["N", 0.8984, 0.5226, 0.5223], ["N", 0.7943, 0.6101, 0.781], ["O", 0.1633, 0.4765, 0.8616], ["O", 0.8882, 0.8275, 0.806], ["Zr", 0.577, 0.2965, 0.5296], ["Zr", 0.4601, 0.3522, 0.7863], ["O", 0.4664, 0.3087, 0.936], ["Zr", 0.1827, 0.2405, 0.7494], ["O", 0.79, 0.9982, 0.6629], ["O", 0.514, 0.6948, 0.5718], ["O", 0.7139, 0.5849, 0.9625], ["O", 0.5314, 0.68, 0.6978], ["Zr", 0.538, 0.9095, 0.8169], ["O", 0.8875, 0.9931, 0.4944], ["Zr", 0.5354, 0.8886, 0.5756], ["N", 0.4854, 0.031, 0.8746], ["O", 0.1866, 0.9971, 0.7469], ["O", 0.333, 0.2167, 0.7919], ["O", 0.6375, 0.4846, 0.6439], ["O", 0.1146, 0.1273, 0.4753], ["O", 0.2951, 0.6664, 0.7943], ["O", 0.8708, 0.1224, 0.8149], ["Zr", 0.9131, 0.4884, 0.7516], ["O", 0.9182, 0.4613, 0.8591], ["O", 0.8128, 0.346, 0.7932], ["O", 0.4422, 0.5651, 0.893], ["O", 0.5736, 0.9467, 0.5138], ["O", 0.1285, 0.8606, 0.8171], ["O", 0.9431, 0.4041, 0.6928], ["O", 0.1869, 0.385, 0.6543], ["O", 0.3648, 0.8819, 0.5825], ["O", 0.3041, 0.0796, 0.6255], ["Zr", 0.3285, 0.0931, 0.8413], ["Zr", 0.6288, 0.6104, 0.7507], ["O", 0.0997, 0.6006, 0.9664], ["N", 0.7502, 0.1949, 0.5576], ["O", 0.0778, 0.9552, 0.5582], ["Zr", 0.4349, 0.8745, 0.9138], ["O", 0.3002, 0.2444, 0.8781], ["O", 0.0278, 0.37, 0.5742], ["Zr", 0.6228, 0.6138, 0.913], ["O", 0.1993, 0.0376, 0.8797], ["Zr", 0.8623, 0.3442, 0.5462], ["Zr", 0.0226, 0.3214, 0.6442], ["Zr", 0.0644, 0.7129, 0.6603], ["O", 0.4846, 0.4568, 0.7261], ["O", 0.0341, 0.6756, 0.8834], ["O", 0.093, 0.6263, 0.4902], ["Zr", 0.2927, 0.0252, 0.6934], ["Zr", 0.9143, 0.6701, 0.8334], ["O", 0.1442, 0.7403, 0.7157], ["O", 0.9368, 0.8304, 0.6678], ["O", 0.309, 0.1925, 0.708], ["O", 0.4657, 0.2393, 0.5711], ["Zr", 0.8885, 0.0926, 0.9082], ["Zr", 0.4456, 0.6283, 0.8296], ["Zr", 0.9329, 0.8613, 0.5414], ["Zr", 0.7803, 0.8389, 0.6327], ["O", 0.1295, 0.9679, 0.6608], ["O", 0.3661, 0.862, 0.7173], ["Zr", 0.7374, 0.1612, 0.7705], ["O", 0.0568, 0.374, 0.7786], ["O", 0.1923, 0.7611, 0.6155], ["Zr", 0.1804, 0.5164, 0.797], ["Zr", 0.0515, 0.5542, 0.5639], ["O", 0.3722, 0.9421, 0.8026], ["Zr", 0.8793, 0.7736, 0.7415], ["N", 0.1974, 0.3959, 0.9388], ["O", 0.7345, 0.4783, 0.7142], ["O", 0.7505, 0.6367, 0.8671], ["O", 0.2974, 0.7471, 0.5151], ["O", 0.8019, 0.7586, 0.5067], ["O", 0.8496, 0.3042, 0.4845], ["Zr", 0.7455, 0.6037, 0.5394], ["Zr", 0.3378, 0.4126, 0.8952], ["O", 0.0928, 0.1551, 0.8004], ["Zr", 0.8245, 0.5128, 0.6537], ["O", 0.017, 0.2386, 0.8827], ["O", 0.9755, 0.971, 0.8709], ["O", 0.3803, 0.5799, 0.6375], ["Zr", 0.7284, 0.4664, 0.8385], ["O", 0.5252, 0.7765, 0.8644], ["O", 0.4789, 0.0248, 0.6799], ["N", 0.5972, 0.8268, 0.6382], ["O", 0.9753, 0.7219, 0.5753], ["O", 0.0567, 0.8452, 0.9473], ["O", 0.7985, 0.993, 0.9462], ["Zr", 0.5459, 0.865, 0.7015], ["Zr", 0.5746, 0.1977, 0.896], ["Zr", 0.9655, 0.278, 0.8247], ["O", 0.6914, 0.4334, 0.548], ["O", 0.0075, 0.5549, 0.6301], ["O", 0.0034, 0.1586, 0.9555], ["O", 0.9489, 0.9466, 0.7427], ["N", 0.571, 0.5165, 0.8039], ["O", 0.2445, 0.0995, 0.9633], ["Zr", 0.7636, 0.135, 0.6202], ["O", 0.9433, 0.1542, 0.6315], ["Zr", 0.1168, 0.8543, 0.8896], ["O", 0.4466, 0.3277, 0.657], ["Zr", 0.6049, 0.3571, 0.692], ["O", 0.8357, 0.1545, 0.722], ["Zr", 0.332, 0.4431, 0.6791], ["Zr", 0.0448, 0.4998, 0.9098], ["Zr", 0.5528, 0.6376, 0.6348], ["O", 0.7471, 0.1874, 0.8889], ["O", 0.3557, 0.4565, 0.8264], ["O", 0.4821, 0.4071, 0.4966], ["Zr", 0.7331, 0.0479, 0.5224], ["Zr", 0.467, 0.1597, 0.6285], ["O", 0.7556, 0.652, 0.6092], ["O", 0.9163, 0.6284, 0.7019], ["O", 0.6392, 0.2149, 0.6542], ["O", 0.5378, 0.7539, 0.7814], ["Zr", 0.9643, 0.0487, 0.6878], ["O", 0.6389, 0.0085, 0.7787], ["O", 0.2231, 0.5496, 0.564], ["N", 0.7919, 0.9303, 0.576], ["O", 0.5993, 0.2664, 0.75], ["Zr", 0.237, 0.8268, 0.7633], ["O", 0.7194, 0.7968, 0.719]]}, "structure_after_r2scan": {"lattice_angstrom": [[11.336, 0.0, 0.0], [0.0, 11.336, 0.0], [0.0, 0.0, 31.144]], "sites_fractional": [["Ga", 0.0037, 0.032, 0.4562], ["Ga", 0.205, 0.2225, 0.4435], ["Ga", 0.9466, 0.5887, 0.4792], ["Ga", 0.2116, 0.7338, 0.4712], ["Ga", 0.5352, 0.0272, 0.4609], ["Ga", 0.7458, 0.2407, 0.4489], ["Ga", 0.5159, 0.5073, 0.4561], ["Ga", 0.7226, 0.725, 0.4496], ["As", 0.11, 0.3913, 0.4149], ["As", 0.3772, 0.1209, 0.4145], ["As", 0.1208, 0.8747, 0.4178], ["As", 0.3617, 0.6241, 0.4183], ["As", 0.6255, 0.3779, 0.4073], ["As", 0.8741, 0.1244, 0.4043], ["As", 0.6201, 0.879, 0.4108], ["As", 0.8714, 0.6229, 0.4075], ["Ga", 0.0045, 0.2583, 0.3647], ["Ga", 0.2494, 0.9949, 0.3672], ["Ga", 0.0044, 0.7541, 0.3658], ["Ga", 0.2483, 0.4953, 0.3673], ["Ga", 0.4969, 0.2486, 0.365], ["Ga", 0.7488, 0.9955, 0.3628], ["Ga", 0.489, 0.7455, 0.3674], ["Ga", 0.7493, 0.4952, 0.362], ["As", 0.125, 0.125, 0.3185], ["As", 0.375, 0.375, 0.3185], ["As", 0.125, 0.625, 0.3185], ["As", 0.375, 0.875, 0.3185], ["As", 0.625, 0.125, 0.3185], ["As", 0.875, 0.375, 0.3185], ["As", 0.625, 0.625, 0.3185], ["As", 0.875, 0.875, 0.3185], ["Ga", 0.0, 0.0, 0.273], ["Ga", 0.25, 0.25, 0.273], ["Ga", 0.0, 0.5, 0.273], ["Ga", 0.25, 0.75, 0.273], ["Ga", 0.5, 0.0, 0.273], ["Ga", 0.75, 0.25, 0.273], ["Ga", 0.5, 0.5, 0.273], ["Ga", 0.75, 0.75, 0.273], ["As", 0.125, 0.375, 0.2275], ["As", 0.375, 0.125, 0.2275], ["As", 0.125, 0.875, 0.2275], ["As", 0.375, 0.625, 0.2275], ["As", 0.625, 0.375, 0.2275], ["As", 0.875, 0.125, 0.2275], ["As", 0.625, 0.875, 0.2275], ["As", 0.875, 0.625, 0.2275], ["Ga", 0.0, 0.25, 0.182], ["Ga", 0.25, 0.0, 0.182], ["Ga", 0.0, 0.75, 0.182], ["Ga", 0.25, 0.5, 0.182], ["Ga", 0.5, 0.25, 0.182], ["Ga", 0.75, 0.0, 0.182], ["Ga", 0.5, 0.75, 0.182], ["Ga", 0.75, 0.5, 0.182], ["As", 0.125, 0.125, 0.1365], ["As", 0.375, 0.375, 0.1365], ["As", 0.125, 0.625, 0.1365], ["As", 0.375, 0.875, 0.1365], ["As", 0.625, 0.125, 0.1365], ["As", 0.875, 0.375, 0.1365], ["As", 0.625, 0.625, 0.1365], ["As", 0.875, 0.875, 0.1365], ["Ga", 0.9967, 0.0022, 0.0888], ["Ga", 0.2531, 0.2483, 0.0909], ["Ga", 0.0026, 0.501, 0.0906], ["Ga", 0.2522, 0.7449, 0.0901], ["Ga", 0.5062, 0.9993, 0.092], ["Ga", 0.7446, 0.2539, 0.0904], ["Ga", 0.5017, 0.4995, 0.0863], ["Ga", 0.755, 0.7482, 0.0888], ["As", 0.1183, 0.3645, 0.0454], ["As", 0.3944, 0.136, 0.0476], ["As", 0.1325, 0.8758, 0.0455], ["As", 0.363, 0.6141, 0.0377], ["As", 0.6389, 0.3808, 0.0378], ["As", 0.8611, 0.13, 0.0436], ["As", 0.627, 0.8781, 0.0436], ["As", 0.8962, 0.6366, 0.0431], ["Ga", 0.9685, 0.2719, 0.9978], ["Ga", 0.2777, 0.9952, 0.0085], ["Ga", 0.0439, 0.7394, 0.9926], ["Ga", 0.2106, 0.4876, 0.9914], ["Ga", 0.5209, 0.2399, 0.9931], ["Ga", 0.7219, 0.0244, 0.9948], ["Ga", 0.4756, 0.7742, 0.0035], ["Ga", 0.7992, 0.4947, 0.9965], ["Zr", 0.3371, 0.6404, 0.5691], ["N", 0.6315, 0.1521, 0.4841], ["O", 0.6103, 0.1222, 0.9651], ["O", 0.6337, 0.609, 0.4804], ["O", 0.0701, 0.1745, 0.7031], ["O", 0.9202, 0.4095, 0.9657], ["N", 0.0203, 0.5708, 0.7892], ["O", 0.5308, 0.7538, 0.9477], ["Zr", 0.2162, 0.8909, 0.5902], ["O", 0.5647, 0.2862, 0.8448], ["Zr", 0.0106, 0.9789, 0.803], ["O", 0.3767, 0.8933, 0.9774], ["O", 0.5652, 0.031, 0.5931], ["O", 0.6472, 0.4397, 0.9045], ["O", 0.8436, 0.3415, 0.625], ["Zr", 0.1704, 0.1814, 0.9215], ["O", 0.263, 0.3977, 0.7441], ["O", 0.286, 0.7816, 0.8915], ["N", 0.9061, 0.5261, 0.5338], ["N", 0.7909, 0.6146, 0.7775], ["O", 0.126, 0.4288, 0.8572], ["O", 0.9087, 0.8096, 0.8047], ["Zr", 0.5773, 0.2889, 0.5317], ["Zr", 0.4729, 0.3446, 0.7908], ["O", 0.471, 0.288, 0.9368], ["Zr", 0.1961, 0.2186, 0.7492], ["O", 0.803, 0.9936, 0.6495], ["O", 0.5423, 0.6559, 0.5664], ["O", 0.7229, 0.6031, 0.9641], ["O", 0.5331, 0.657, 0.6963], ["Zr", 0.5352, 0.9049, 0.8172], ["O", 0.8927, 0.9818, 0.4995], ["Zr", 0.5489, 0.8674, 0.5735], ["N", 0.4845, 0.0175, 0.8734], ["O", 0.1511, 0.9457, 0.734], ["O", 0.3537, 0.2097, 0.7919], ["O", 0.6398, 0.4611, 0.6462], ["O", 0.1163, 0.1301, 0.4764], ["O", 0.2841, 0.6452, 0.7962], ["O", 0.9043, 0.136, 0.8094], ["Zr", 0.9021, 0.474, 0.752], ["O", 0.8989, 0.4419, 0.8685], ["O", 0.8174, 0.345, 0.7961], ["O", 0.4437, 0.5571, 0.8961], ["O", 0.5672, 0.9363, 0.5115], ["O", 0.1387, 0.853, 0.8164], ["O", 0.9525, 0.3998, 0.6947], ["O", 0.1951, 0.3732, 0.6559], ["O", 0.3826, 0.8198, 0.593], ["O", 0.3003, 0.0414, 0.6191], ["Zr", 0.3076, 0.0787, 0.8366], ["Zr", 0.6202, 0.6011, 0.7538], ["O", 0.1025, 0.5979, 0.9675], ["N", 0.7575, 0.1828, 0.5623], ["O", 0.0978, 0.9147, 0.5453], ["Zr", 0.4228, 0.8663, 0.9128], ["O", 0.3057, 0.227, 0.878], ["O", 0.0339, 0.3617, 0.5791], ["Zr", 0.6234, 0.618, 0.9152], ["O", 0.2079, 0.0161, 0.8869], ["Zr", 0.8686, 0.3403, 0.548], ["Zr", 0.0317, 0.3067, 0.6482], ["Zr", 0.059, 0.7166, 0.6595], ["O", 0.4898, 0.4441, 0.7307], ["O", 0.0311, 0.6586, 0.8826], ["O", 0.0651, 0.6891, 0.5014], ["Zr", 0.2821, 0.9835, 0.6856], ["Zr", 0.9034, 0.652, 0.8324], ["O", 0.1502, 0.7001, 0.7134], ["O", 0.9347, 0.8391, 0.6808], ["O", 0.303, 0.1434, 0.7073], ["O", 0.4673, 0.2413, 0.5751], ["Zr", 0.8952, 0.0775, 0.9087], ["Zr", 0.4365, 0.6224, 0.8328], ["Zr", 0.9447, 0.8311, 0.5358], ["Zr", 0.7937, 0.8267, 0.6251], ["O", 0.1426, 0.8936, 0.649], ["O", 0.3602, 0.8366, 0.7155], ["Zr", 0.759, 0.1482, 0.77], ["O", 0.0638, 0.339, 0.7781], ["O", 0.1795, 0.6981, 0.6015], ["Zr", 0.1789, 0.4885, 0.7976], ["Zr", 0.0681, 0.5404, 0.5701], ["O", 0.3714, 0.9379, 0.7987], ["Zr", 0.8596, 0.7743, 0.7412], ["N", 0.2091, 0.3993, 0.9372], ["O", 0.7349, 0.4627, 0.716], ["O", 0.7423, 0.6214, 0.8657], ["O", 0.3014, 0.7478, 0.5192], ["O", 0.8226, 0.722, 0.4992], ["O", 0.8523, 0.3014, 0.4881], ["Zr", 0.7228, 0.5986, 0.5406], ["Zr", 0.3592, 0.3933, 0.8989], ["O", 0.1495, 0.1066, 0.8004], ["Zr", 0.8257, 0.5021, 0.656], ["O", 0.0282, 0.1982, 0.8785], ["O", 0.9751, 0.9568, 0.8686], ["O", 0.3906, 0.5586, 0.6318], ["Zr", 0.7105, 0.4376, 0.8479], ["O", 0.5212, 0.7707, 0.8654], ["O", 0.4711, 0.9982, 0.6754], ["N", 0.6095, 0.8041, 0.6361], ["O", 0.9528, 0.7692, 0.5964], ["O", 0.0556, 0.8361, 0.9458], ["O", 0.8099, 0.9798, 0.949], ["Zr", 0.5398, 0.8424, 0.6959], ["Zr", 0.5778, 0.1693, 0.897], ["Zr", 0.9749, 0.302, 0.8325], ["O", 0.6958, 0.425, 0.5486], ["O", 0.0029, 0.5519, 0.631], ["O", 0.0015, 0.1645, 0.9546], ["O", 0.9052, 0.9653, 0.7492], ["N", 0.569, 0.51, 0.8092], ["O", 0.2353, 0.1056, 0.9695], ["Zr", 0.778, 0.16, 0.6266], ["O", 0.9623, 0.1437, 0.6337], ["Zr", 0.1172, 0.8382, 0.888], ["O", 0.4379, 0.3081, 0.6646], ["Zr", 0.6038, 0.3382, 0.6955], ["O", 0.8209, 0.1538, 0.7112], ["Zr", 0.3364, 0.4387, 0.6806], ["Zr", 0.0435, 0.4951, 0.9127], ["Zr", 0.5651, 0.6173, 0.633], ["O", 0.7512, 0.1637, 0.8874], ["O", 0.3516, 0.4434, 0.8311], ["O", 0.4855, 0.4032, 0.4993], ["Zr", 0.7337, 0.0341, 0.5263], ["Zr", 0.459, 0.1396, 0.628], ["O", 0.7557, 0.6277, 0.6102], ["O", 0.8994, 0.6294, 0.6994], ["O", 0.6252, 0.1972, 0.6558], ["O", 0.5225, 0.737, 0.7842], ["Zr", 0.9554, 0.0335, 0.6901], ["O", 0.6549, 0.0119, 0.79], ["O", 0.2315, 0.5147, 0.5503], ["N", 0.7569, 0.877, 0.5641], ["O", 0.6123, 0.2559, 0.7551], ["Zr", 0.2315, 0.8009, 0.7606], ["O", 0.696, 0.8061, 0.727]]}, "definitions": "The barrier for holes is the channel's valence edge less the insulator's, and that for electrons is the insulator's conduction edge less the channel's. By our own rule, the glass's valence edge passes over one filled level for every 20 anions, which in oxides usually puts it 0.2 to 0.7 eV under the highest, and with nitrogen can put it further. Its conduction edge passes over up to as many empty levels that are spread over fewer than ten atoms.", "run_times": ["r²SCAN and HSE06 on the channel's crystal in our DFT code (8 atoms): 46 s on 16 vCPUs (Intel Xeon).", "melt, quench and vibrations of the glass with PET-MAD, 6 runs (99 atoms): 1,173 to 2,043 s each on 4 vCPUs (AMD EPYC, Intel Xeon).", "r²SCAN relaxation of the glass in our DFT code, 6 runs (99 atoms): 108 to 392 s each on 16 vCPUs (AMD EPYC).", "levels of the glass in our DFT code, once with HSE06 and twice with dielectric-dependent PBE0, 6 runs (99 atoms): 217 to 528 s each on 16 vCPUs (AMD EPYC, Intel Xeon).", "melt and quench of the insulator on the channel with PET-MAD, 10 runs (227 atoms): 546 to 1,511 s each on 16 vCPUs (AMD EPYC, Intel Xeon).", "r²SCAN relaxation of the stack in our DFT code, 10 runs (227 atoms): 198 to 579 s each on 16 vCPUs (AMD EPYC, Intel Xeon)."]}